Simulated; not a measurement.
{"formula": "NaYS2", "space_group": "R-3m", "property": "elastic stiffness", "method": {"name": "r²SCAN, from the stresses under strains of about 1% with the atoms relaxed, at 0 K", "program": "dft", "known_error": "In our tests of r²SCAN on semiconductors and insulators without moments, the bulk modulus was typically 6% from the measured one (167 crystals), and the shear modulus 4%, mostly too high (57)."}, "notes": ["The constants are the independent ones, in Voigt's notation, with x along a and y in the plane of a and b.", "The first three moduli are a polycrystal's, as Hill's means of Reuss's and Voigt's bounds, and they give the sound speeds and the Debye temperature. The hydrostatic bulk modulus is a single crystal's, in the limit of zero pressure. The minimum conductivity is Cahill's estimate of what vibrations alone would carry in the same solid fully disordered, at high temperature, and isn't the crystal's.", "An elastically stable crystal can still have unstable vibrations.", "The remaining notes are on the crystal's structure and ground state.", "The gap in r²SCAN is typically 20 to 30% too narrow, by our tests."], "caution": "The crystal's structure or ground state is in some doubt; see the notes after the results.", "structure": {"cell": {"a": 3.976, "c": 19.862}, "sites": [["Na", "3a", 0, 0, 0], ["Y", "3b", 0, 0, 0.5], ["S", "6c", 0, 0, 0.2428]], "relaxed_in": "r²SCAN", "starting_structure": "a measured one from the Crystallography Open Database"}, "values": {"bulk_modulus_GPa": 49.2, "shear_modulus_GPa": 33.3, "young_modulus_GPa": 81.5, "poisson_ratio": 0.22, "elastically_stable": true, "elastic_constants_GPa": {"C11": 115, "C12": 29.1, "C13": 24.0, "C33": 71.2, "C44": 27.4, "C14": 4.1}, "density_g_per_cm3": 3.22, "hydrostatic_bulk_modulus_GPa": 47.8, "bulk_modulus_bounds_GPa": [47.8, 50.5], "shear_modulus_bounds_GPa": [32.3, 34.4], "universal_anisotropy_index": 0.39, "bulk_over_shear_modulus": 1.48, "young_moduli_along_x_y_z_GPa": [101, 101, 63.2], "linear_compressibilities_along_x_y_z_per_TPa": [5.2, 5.2, 10.5], "longitudinal_sound_speed_km_per_s": 5.39, "transverse_sound_speed_km_per_s": 3.21, "mean_sound_speed_km_per_s": 3.56, "debye_temperature_K": 374, "minimum_lattice_thermal_conductivity_W_per_m_K": 0.82}, "ground_state": {"method": "r²SCAN", "program": "dft", "energy_above_hull_meV_per_atom": 0, "magnetic_order": "none"}, "notes_on_the_results": {"notes": ["The remaining notes are on the crystal's structure and ground state.", "Learned potentials relaxed some other structures of this formula and put them higher, and DFT didn't calculate them, so one may still be lower."]}, "run_times": {"this_property": ["r²SCAN relaxation in a fixed cell for the elastic constants, 5 runs (4 atoms, 242 k-points): from 6 s (1 step) to 12 s (3 steps) on 4 vCPUs (AMD EPYC), summing to 51 s."]}}